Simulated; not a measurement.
{"series": "Core levels of the products of the adsorption of fluorinating gases on α-cristobalite SiO₂(101) with 4.9 single silanols per nm²", "what_changes": "the gas", "about": "These values are gathered from the members' own records, and the series may have further members that aren't given here. A pair of members is compared in the methods that have both. The methods disagree on it if two put it in opposite orders, each by more than any stated margin, and it's otherwise too close to tell if one is within that margin. Signs are counted likewise. A percentage is null where the mean size is within the margin. Agreement between methods doesn't show that they're right.", "quantities": [{"quantity": "F 1s binding energy from the clean face's vacuum level, in eV", "methods_and_checks": ["Plane-wave PAW DFT in VASP 6.6.1, as the difference of total energies with and without a core hole, corrected on a surface for the hole's periodic images. Each functional takes the same structure, which r²SCAN+rVV10 in our DFT code relaxed, mostly from a learned potential's proposal. Each element's binding energies are tied to one measured line, so the functionals' agreement on their size shows little, and it's their changes between members that test them. The runs have a frozen core, and on our test molecules r²SCAN's 2p shifts of Al, Si, P and S were on average 6 to 7% larger than all-electron PySCF's, by up to 0.6 eV, and some metals' were off by as large a share or more. A small shift whose initial- and final-state parts nearly cancel can be off by a larger one. A member with unlike atoms of an element gives the sort that its note names. Unless the quantity names an element, that atom can be of another element from one member to the next, as the one that binds comes first. Outside metals each face has its own zero, its vacuum level, so a change of binding energy between faces includes that of their potentials, and spectra wouldn't show it as it stands. Members can differ in their site and coverage, and their own records have the known errors."], "members": [{"member": "F2", "note": "1s of F, bonded to Si of the surface; its sort is unchecked against measurements", "r²SCAN": 692.44, "HSE06": 692.4, "PBEsol": 692.36}, {"member": "ClF3", "note": "1s of F, bonded to Si of the surface; its sort is unchecked against measurements", "r²SCAN": 692.53, "HSE06": 692.5, "PBEsol": 692.43}, {"member": "XeF2", "note": "1s of F, bonded to Si of the surface; its sort is unchecked against measurements", "r²SCAN": 692.5, "HSE06": 692.46, "PBEsol": 692.39}, {"member": "COF2", "note": "1s of F in CF2O, bonded to C; its sort is unchecked against measurements", "r²SCAN": 692.99, "HSE06": 692.99, "PBEsol": 692.91}, {"member": "PF5", "note": "1s of F, bonded to Si of the surface; its sort is unchecked against measurements", "r²SCAN": 692.46, "HSE06": 692.41, "PBEsol": 692.34}], "agreement": {"margin": 0.1, "all methods": {"on_each_member's_sign": {"agree": 5, "disagree": 0}, "on_each_pair's_order": {"agree": 4, "disagree": 0, "too_close_to_tell": 6}}, "HSE06 against r²SCAN": {"on_each_member's_sign": {"agree": 5, "disagree": 0}, "on_each_pair's_order": {"agree": 4, "disagree": 0, "too_close_to_tell": 6}, "mean_difference": -0.032, "mean_absolute_difference_as_percent_of_the_mean_size": 0.0, "mean_absolute_difference_in_changes_between_members_as_percent_of_their_mean_size": 9.4}, "PBEsol against r²SCAN": {"on_each_member's_sign": {"agree": 5, "disagree": 0}, "on_each_pair's_order": {"agree": 4, "disagree": 0, "too_close_to_tell": 6}, "mean_difference": -0.098, "mean_absolute_difference_as_percent_of_the_mean_size": 0.0, "mean_absolute_difference_in_changes_between_members_as_percent_of_their_mean_size": 9.4}}}, {"quantity": "shift of the named atom's line from the free molecule's, in eV", "methods_and_checks": ["Plane-wave PAW DFT in VASP 6.6.1, as the difference of total energies with and without a core hole, corrected on a surface for the hole's periodic images. Each functional takes the same structure, which r²SCAN+rVV10 in our DFT code relaxed, mostly from a learned potential's proposal. Each element's binding energies are tied to one measured line, so the functionals' agreement on their size shows little, and it's their changes between members that test them. The runs have a frozen core, and on our test molecules r²SCAN's 2p shifts of Al, Si, P and S were on average 6 to 7% larger than all-electron PySCF's, by up to 0.6 eV, and some metals' were off by as large a share or more. A small shift whose initial- and final-state parts nearly cancel can be off by a larger one. A member with unlike atoms of an element gives the sort that its note names. Unless the quantity names an element, that atom can be of another element from one member to the next, as the one that binds comes first. Outside metals each face has its own zero, its vacuum level, so a change of binding energy between faces includes that of their potentials, and spectra wouldn't show it as it stands. Members can differ in their site and coverage, and their own records have the known errors."], "members": [{"member": "F2", "note": "1s of F, bonded to Si of the surface; counted from free F2's F bonded to F; its sort is unchecked against measurements", "r²SCAN": -4.31, "HSE06": -4.34, "PBEsol": -4.48}, {"member": "ClF3", "note": "2p3/2 of Cl in ClF2, bonded to 2 F, and to O of the surface; counted from free ClF3's Cl bonded to 3 F; its own record has a doubt; its sort is unchecked against measurements. Its energy was slow to settle, probably as electrons drifted into a level that the hole pulls down, so every functional's value may include some or all of that transfer. Its values, but for PBEsol's, are from a second start, which stops sooner, with less transfer of electrons, and where a transfer is real the first may be the better.", "HSE06": -2.3, "PBEsol": -2.36}, {"member": "XeF2", "note": "3d5/2 of Xe in FXe, bonded to F, and to O of the surface; counted from free XeF2's Xe bonded to 2 F; its own record has a doubt; its sort is unchecked against measurements. Its energy was slow to settle, probably as electrons drifted into a level that the hole pulls down, so every functional's value may include some or all of that transfer.", "r²SCAN": -1.52, "HSE06": -1.52, "PBEsol": -1.51}, {"member": "COF2", "note": "1s of O in CF2O, bonded to C, and to Si of the surface; counted from free COF2's O bonded to C; its sort is unchecked against measurements", "r²SCAN": -1.66, "HSE06": -1.7, "PBEsol": -1.71}, {"member": "PF5", "note": "2p3/2 of P in F4P, bonded to 4 F, and to O of the surface; counted from free PF5's P bonded to 5 F; its sort is unchecked against measurements", "r²SCAN": -1.99, "HSE06": -2.0, "PBEsol": -1.97}]}, {"quantity": "shift from the substrate's own line, of a surface atom that the species has changed, in eV", "methods_and_checks": ["Plane-wave PAW DFT in VASP 6.6.1, as the difference of total energies with and without a core hole, corrected on a surface for the hole's periodic images. Each functional takes the same structure, which r²SCAN+rVV10 in our DFT code relaxed, mostly from a learned potential's proposal. Each element's binding energies are tied to one measured line, so the functionals' agreement on their size shows little, and it's their changes between members that test them. The runs have a frozen core, and on our test molecules r²SCAN's 2p shifts of Al, Si, P and S were on average 6 to 7% larger than all-electron PySCF's, by up to 0.6 eV, and some metals' were off by as large a share or more. A small shift whose initial- and final-state parts nearly cancel can be off by a larger one. A member with unlike atoms of an element gives the sort that its note names. Unless the quantity names an element, that atom can be of another element from one member to the next, as the one that binds comes first. Outside metals each face has its own zero, its vacuum level, so a change of binding energy between faces includes that of their potentials, and spectra wouldn't show it as it stands. Members can differ in their site and coverage, and their own records have the known errors."], "members": [{"member": "F2", "note": "2p3/2 of surface Si bonded to 3 O, and to F of the species; its sort is unchecked against measurements", "r²SCAN": 0.42, "HSE06": 0.44, "PBEsol": 0.41}, {"member": "ClF3", "note": "2p3/2 of surface Si bonded to 3 O, and to F of the species; its sort is unchecked against measurements", "r²SCAN": 0.46, "HSE06": 0.48, "PBEsol": 0.43}, {"member": "XeF2", "note": "2p3/2 of surface Si bonded to 3 O, and to F of the species; its sort is unchecked against measurements", "r²SCAN": 0.45, "HSE06": 0.46, "PBEsol": 0.42}, {"member": "COF2", "note": "2p3/2 of surface Si bonded to 3 O, and to O of the species; its sort is unchecked against measurements", "r²SCAN": 0.23, "HSE06": 0.25, "PBEsol": 0.21}, {"member": "PF5", "note": "2p3/2 of surface Si bonded to 3 O, and to F of the species; its sort is unchecked against measurements", "r²SCAN": 0.43, "HSE06": 0.43, "PBEsol": 0.39}], "agreement": {"margin": 0.1, "all methods": {"on_each_member's_sign": {"agree": 5, "disagree": 0}, "on_each_pair's_order": {"agree": 4, "disagree": 0, "too_close_to_tell": 6}}, "HSE06 against r²SCAN": {"on_each_member's_sign": {"agree": 5, "disagree": 0}, "on_each_pair's_order": {"agree": 4, "disagree": 0, "too_close_to_tell": 6}, "mean_difference": 0.014, "mean_absolute_difference_as_percent_of_the_mean_size": 3.5, "mean_absolute_difference_in_changes_between_members_as_percent_of_their_mean_size": null}, "PBEsol against r²SCAN": {"on_each_member's_sign": {"agree": 5, "disagree": 0}, "on_each_pair's_order": {"agree": 4, "disagree": 0, "too_close_to_tell": 6}, "mean_difference": -0.026, "mean_absolute_difference_as_percent_of_the_mean_size": 6.5, "mean_absolute_difference_in_changes_between_members_as_percent_of_their_mean_size": null}}}]}